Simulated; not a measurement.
{"formula": "SrMnO3", "space_group": "P6_3mc", "property": "orbital make-up of the electronic states", "method": {"name": "r²SCAN+U (U = 1.7 eV on Mn), with Löwdin's projections of the states", "program": "our DFT code", "known_error": "In our tests on eleven compounds of Cr to Ni, VASP's U, which acts on other orbitals than our DFT code's, gave the d states 1 to 9 points more of the valence edge, in one made the lowest empty state another band's, and moved the d states' centre up by up to 0.4 eV and the anion's p down by up to 0.6 in the five where those were compared, while another choice of orbitals often changes a share by 10 to 60% of itself."}, "notes": ["Our DFT code projects the states on free atoms' orbitals, made orthogonal by Löwdin's method, and our own script averages over energy, so counts and shares are approximate.", "A shell's centre is the mean energy of the middle 80% of its filled states, over all its element's atoms, and its marks are the means around their 10% and 90% points. Its count includes its share of the bonds, so a formally empty shell has one too.", "What a shell has below the lowest energy that is counted, as in the 2s bands of N, O and F, is left out, so its count can be short.", "Energies are from the valence-band top, and states are counted down to −12 eV. A shell may have gaps between its marks, so its centre is a mean and needn't be a level. Weight in a distant band can pull a mark far out, and the centre too.", "The U lowers the filled states of the shell that it acts on and raises the empty ones, so these figures depend on its size.", "The shares of the highest filled and the lowest empty state are means over any states that are degenerate with them. Those within 0.3 eV can differ, since a flatter band nearby can outweigh that state.", "The rest of the states lies in shells that aren't named, such as most elements' outer s, or in no orbital, as between the atoms. Most metals' empty p shells aren't projected on, so their neighbours' counts and shares take in part of that weight.", "The empty d shell of Sr is projected on for the shares, and not for the counts.", "The d shell of Sr is wide enough to take in part of the neighbours' states, so its weight in the filled states can be too high.", "The remaining notes are on the crystal's structure and ground state.", "In our tests on oxides, the gap in r²SCAN with a U missed measured ones by 0.5 eV on average, and was about as often too wide as too narrow.", "r²SCAN+U can choose the wrong magnetic order, or give one to a crystal that really has none."], "structure": {"cell": {"a": 5.479, "c": 4.846}, "sites": [["Sr", "2b", "1/3", "2/3", 0], ["Mn", "2a", 0, 0, 0.1644], ["O", "6c", 0.1536, 0.8464, 0.411]], "relaxed_in": "r²SCAN+U (U = 1.7 eV on Mn)", "starting_structure": "a calculated one from the Alexandria database"}, "values": {"filled_shells": {"Mn 3d": {"electrons_per_atom": 4.8, "centre_eV": -3.68, "lower_mark_eV": -5.5, "upper_mark_eV": -1.0}, "O 2p": {"electrons_per_atom": 5.0, "centre_eV": -2.33, "lower_mark_eV": -4.6, "upper_mark_eV": -0.6}}, "shares_within_0.3_eV_of_the_valence_band_top_percent": {"O 2p": 98, "Sr 4d": 1, "the rest": 1}, "shares_within_0.3_eV_of_the_conduction_band_bottom_percent": {"Mn 3d": 61, "O 2p": 32, "Sr 4d": 4, "the rest": 4}, "shares_of_the_highest_filled_state_percent": {"O 2p": 99, "the rest": 1}, "shares_of_the_lowest_empty_state_percent": {"Mn 3d": 62, "O 2p": 28, "Sr 4d": 7, "the rest": 3}}, "ground_state": {"method": "r²SCAN+U", "program": "our DFT code", "energy_above_hull_meV_per_atom": 49, "magnetic_order": "antiferromagnetic"}, "notes_on_the_results": {"notes": ["The remaining notes are on the crystal's structure and ground state.", "The crystal lies 49 meV per atom above another structure of this formula, one from the Materials Project in space group C222_1."]}, "run_times": {"this_property": ["Our DFT code, r²SCAN+U single point with density of states, 2 runs (20 atoms, 75 k-points, 720-point k-mesh for the density of states, spin-polarised): 1.9 min each on 16 vCPUs (Intel Xeon).", "Of these, the runs added for the analysis of the shells (methods run: r²SCAN+U) used 31 vCPU-minutes.", "Of these, the runs added for the analysis of the band edges (methods run: r²SCAN+U) used 31 vCPU-minutes.", "A calculation may also rest on runs that weren't added for it."]}}